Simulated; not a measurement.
{"formula": "Ti2VMo", "space_group": "Fm-3m", "property": "relaxed structure and formation energy", "method": {"name": "r²SCAN", "program": "dft", "known_error": "On magnetic metals in our tests, it missed measured formation enthalpies by 0.08 eV per atom and volumes by 2% on average. Its competing phases and elements may have used any of our builds. Put on one zero, their energies agreed within 0.13 meV per atom in nine of ten, but about one magnetic run in fifty ended in another state."}, "notes": ["A learned potential took the relaxation's first steps, and DFT finished it. No distortion of lower symmetry was looked for, except any that an order of spins or orbitals brings, so the crystal may be unstable against one.", "The hull is built from a list of measured and predicted phases of these elements, in the same method. Most of those were relaxed by a learned potential and then loosely by DFT, which in a few left the potential's cell as it was.", "In our tests the cohesive energies of 22 transition metals missed by 0.4 eV per atom on average, and a compound carries its elements' errors in proportion.", "The states at the Fermi level are averaged over about 0.1 eV.", "The formation energy is relative to ω-Ti (lower in r²SCAN than its usual form), bcc V and bcc Mo.", "Our list of phases has no other structure of this formula, so none was compared.", "r²SCAN can give a metal moments that are too large, or that the real one lacks, and can choose the wrong order."], "values": {"formation_energy_eV_per_atom": -0.047, "energy_above_hull_meV_per_atom": 25, "cohesive_energy_eV_per_atom": 4.96, "band_gap_eV": 0.0, "states_at_fermi_level_per_eV_per_atom": 0.96, "unenhanced_sommerfeld_coefficient_mJ_per_K2_per_mol_of_atoms": 2.27, "density_g_per_cm3": 6.34, "volume_Å3_per_atom": 15.88, "magnetic_order": "ferromagnetic", "kind_of_order_is_decided_in_this_method": true, "net_moment_μB_per_formula_unit": 3.3, "dimensions_of_bonding": 3, "is_polar": false, "nearest_neighbours_Å": {"Ti–Mo": 2.74, "Ti–V": 2.74}, "neighbours": {"Ti": "4 Mo at 2.74 Å, 4 V at 2.74 Å and 6 Ti at 3.17 Å", "V": "8 Ti at 2.74 Å and 6 Mo at 3.17 Å", "Mo": "8 Ti at 2.74 Å and 6 V at 3.17 Å"}, "lowest_mixture_of_other_formulas": [{"formula": "V3Mo2", "space_group": "R-3m", "share_of_atoms": 0.417, "formation_energy_eV_per_atom": -0.121, "structure_is_by_analogy": true}, {"formula": "Ti", "share_of_atoms": 0.333}, {"formula": "Ti2Mo", "space_group": "C2/m", "share_of_atoms": 0.25, "formation_energy_eV_per_atom": -0.087, "structure_is_by_analogy": true}], "energy_above_that_mixture_meV_per_atom": 25}, "structure": {"cell": {"a": 6.334}, "sites": [["Ti", "8c", 0.25, 0.25, 0.25], ["V", "4a", 0, 0, 0], ["Mo", "4b", 0.5, 0.5, 0.5]], "relaxed_in": "r²SCAN", "before_relaxation": {"source": "a calculated one from the Alexandria database", "space_group": "Fm-3m", "cell": {"a": 6.331}, "sites": [["Ti", "8c", 0.25, 0.25, 0.25], ["V", "4a", 0, 0, 0], ["Mo", "4b", 0.5, 0.5, 0.5]]}}, "run_times": {"relaxation_and_ground_state": ["The learned potential PET-OMat, first guess at the structure, which DFT may not use (4 atoms): 8 s on 4 vCPUs (Intel Xeon).", "r²SCAN single point, 7 runs: from 2 s (4 atoms, 8×8×8 k-mesh, light settings) to 32 s (16 atoms, 128 k-points, spin-polarised, light settings) on 4 vCPUs, summing to 93 s.", "r²SCAN single point, 2 runs (spin-polarised): 12 s (8 atoms, 864 k-points) and 19 s (16 atoms, 432 k-points) on 16 vCPUs (AMD EPYC).", "r²SCAN relaxation (4 atoms, 9×9×9 k-mesh, spin-polarised, 5 steps): 6 s on 4 vCPUs (AMD EPYC).", "r²SCAN relaxation, 3 runs (spin-polarised): from 5 s (4 atoms, 15×15×15 k-mesh, 4 steps) to 64 s (16 atoms, 169 k-points, 9 steps) on 16 vCPUs, summing to 79 s.", "r²SCAN single point (4 atoms, 8×8×8 k-mesh, spin-polarised, light settings): 5 s on 4 vCPUs (AMD EPYC).", "r²SCAN single point with band energies (4 atoms, 15×15×15 k-mesh, bands at 132 k-points, spin-polarised): 14 s on 4 vCPUs (AMD EPYC).", "Together these used 38 vCPU-minutes."]}}